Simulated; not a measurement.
{"formula": "BaO", "space_group": "Fm-3m", "property": "point defect", "of": {"defect": "Sr on Ba's site"}, "method": {"name": "HSE06 supercell at one k-point, with the atoms held where r²SCAN left them after a search in PBEsol, and corrected for its size", "program": "VASP 6.6.1, with our DFT code for the band gap and the permittivities, and pydefect 0.10.1 for the correction", "known_error": "This sort of defect wasn't checked systematically, but donors' levels deeper than 0.1 eV were 0.3 eV from measured ones on average, and anion vacancies' 0.5 eV."}, "notes": ["An electron that might trap itself beside it wasn't sought. This Sr has no valence electron left to give once the defect's charge is 0, so at +2 the further holes are on the host's atoms, some of which may have formed a new bond. Only the nearest neighbours are listed, so longer bonds may be left out.", "The remaining notes are on the crystal's structure and ground state.", "The gap in r²SCAN is typically 20 to 30% too narrow, by our tests."], "caution": "Some of these results are doubtful; see the notes after them.", "values": {"host_band_gap_eV": 3.32, "stable_charges": null, "transition_levels": [{"charges": "+2/0", "above_valence_band_eV": null, "below_conduction_band_eV": null}]}, "structure": {"cell": {"a": 5.544}, "sites": [["Ba", "4a", 0, 0, 0], ["O", "4b", 0.5, 0.5, 0.5]], "relaxed_in": "r²SCAN", "starting_structure": "a measured one from the Crystallography Open Database"}, "ground_state": {"method": "r²SCAN", "program": "our DFT code", "energy_above_hull_meV_per_atom": 0, "magnetic_order": "none"}, "notes_on_the_results": {"notes": ["Charges from +2 to −2 were calculated, in a supercell of 54 atoms whose images lie 11.8 Å apart. There, at one mean-value k-point, away from Γ, VASP relaxed 14 defect structures with PBEsol, and then, with r²SCAN, the best at each charge that the defect held. A relaxation stops, often at its first step in the second functional, once it is predicted to gain under 4 meV more in the first or 8 meV in the second, and that gain is counted. One that runs out of steps may have up to 50 meV left. The size correction (after Kumagai and Oba) uses a static permittivity of 59.", "VASP then ran HSE06 on three of the defect's structures and on the perfect cell, with the atoms held. Those are the states that were stable in r²SCAN or might become so, and the hybrid hasn't tested any other charge. The valence-band top is the perfect cell's highest level, moved by r²SCAN's step from its k-point to the true top, and the gap of 3.3 eV is HSE06's by our DFT code.", "The study in r²SCAN has these doubts. A hole traps itself beside it by 0.02 eV, and in the perfect crystal by 0.15 eV, so the defect hardly binds it, and the energy and levels at a charge of +1 aren't counted. The hybrid ran only on its structures, so a level beside a charge of +1 isn't settled here either.", "As the Fermi level rises through the gap, the defect's charge seems to go from +2 to 0. (+2/0) isn't settled, and came out 0.00 eV above the valence-band top and 3.32 eV below the conduction-band bottom. It takes more than one electron at once (negative U), and there the charge +1 lies 0.19 eV higher. No negative state was found to be stable in the gap.", "Counting from the valence-band top, the study from r²SCAN's energies, in the same gap, has (+1/0) at 0.02 eV. That study's energy at a charge of +1 isn't plain r²SCAN's, whose self-interaction tends to spread a carrier. The trapped hole's energy is taken from its orbital, as calculated in the same structure without that carrier. Not all of that study's levels are settled.", "At a charge of 0, it has 6 O at 2.67 Å, where Ba had 6 O at 2.77 Å. At a charge of +2, it has 6 O at 2.43 to 2.74 Å, where Ba had 6 O at 2.77 Å, and lies 0.4 Å off the site, and 2 O atoms have moved 1.2 Å towards the defect's site.", "At a charge of +1, HSE06 leaves a force of 1.0 eV/Å, net of any in the perfect cell, on an atom of a localised state that misses being stable by 0.19 eV, so that state might gain up to some tenths of an eV by relaxing.", "That near the valence-band top, and at so high a charge, (+2/0) may not lie in the gap at all, given the error of the correction for the cell's size.", "HSE06 often makes so wide a gap too narrow, by a few tenths of an eV or, in the widest, by over 2 eV, so levels may lie further from one edge or both than is given, and one just inside the true gap may be missed."]}, "run_times": {"this_property": ["Our DFT code, r²SCAN single point (2 atoms, 6×6×6 k-mesh): 3 s on 4 vCPUs (Intel Xeon).", "Our DFT code, HSE06 single point (2 atoms, 6×6×6 k-mesh): 3 s on 16 vCPUs (AMD EPYC).", "Our DFT code, r²SCAN single point with band energies (2 atoms, 432 k-points, bands at 4 k-points): 3 s on 4 vCPUs (Intel Xeon).", "Our DFT code, r²SCAN DFPT Γ-point phonons, permittivity and Born charges with their ground state (2 atoms, 7×7×7 k-mesh, further k-points of its own for the field's response): 7 s on 4 vCPUs (Intel Xeon).", "pydefect, finite-size charge corrections, 19 runs: 1 to 3 s each on 4 vCPUs (AMD EPYC), summing to 36 s.", "Its runs, timed or not, include those on the perfect crystal, and the semilocal search for the defect's structures."]}}